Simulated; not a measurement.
{"formula": "KNa2RhF6", "space_group": "P2_1/c", "property": "spin–orbit splittings at the band edges", "method": {"name": "r²SCAN with spin–orbit coupling", "program": "dft", "known_error": "In our tests on 11 semiconductors with no atom heavier than tellurium, r²SCAN's split-off energies were typically 5% under the measured ones (in Carrier and Wei, arXiv:cond-mat/0403409), while its gaps are usually too narrow, and its spin splittings have had only one test against measurement (Sakano et al., arXiv:1205.3005)."}, "notes": ["The bands, and so the gap, were made self-consistent with spin–orbit coupling, with no atom moved.", "The crystal has an inversion, which with time reversal keeps every level twofold, so no band's spins are split.", "Coordinates of k are in the reciprocal axes of the conventional cell.", "The remaining notes are on the crystal's structure and ground state.", "In our tests on compounds of Rh, Ir, Pd, Pt or Au with oxygen or a halogen, the gap in r²SCAN was typically 30 to 50% narrower than HSE06's, which may itself be too wide."], "structure": {"cell": {"a": 5.689, "b": 6.144, "c": 9.92, "beta": 124.03}, "sites": [["K", "2a", 0, 0, 0], ["Na", "4e", 0.2135, 0.0272, 0.7155], ["Rh", "2d", 0.5, 0, 0.5], ["F", "4e", 0.1762, 0.1488, 0.481], ["F", "4e", 0.2235, 0.7372, 0.8681], ["F", "4e", 0.4359, 0.1437, 0.3017]], "relaxed_in": "r²SCAN", "starting_structure": "a calculated one from the Alexandria database"}, "values": {"r²SCAN_gap_without_the_coupling_eV": 2.8, "r²SCAN_gap_with_the_coupling_eV": 2.7, "valence_top_at": "zone-boundary point k = (0.5, 0, 0)", "conduction_bottom_at": "zone-boundary point k = (0, 0.5, 0.5)", "valence_spin_splitting_meV": 0, "valence_spin_splitting_coefficient_α_eV_Å": 0, "conduction_spin_splitting_meV": 0, "conduction_spin_splitting_coefficient_α_eV_Å": 0}, "ground_state": {"method": "r²SCAN", "program": "dft", "energy_above_hull_meV_per_atom": 43, "magnetic_order": "none"}, "notes_on_the_results": {"notes": ["Without the coupling, the valence edge at the zone-boundary point k = (0.5, 0, 0) has three levels within 64 meV. With it, the second pair of levels there lies 26 meV lower than the first, and the third 205 meV lower. The closest fit to one threefold level has a split-off energy of 184 meV. That doesn't count as a value, since without the coupling another level lies only 9.4 meV beyond them, and may be among those pairs.", "Without the coupling, the conduction edge isn't a threefold level that lies clear of the other bands, so it gets no split-off energy."]}, "run_times": {"this_property": ["r²SCAN+SOC single point with band energies (20 atoms, 36 k-points, with a search for the band edges over many further k-points): 15 s on 16 vCPUs (Intel Xeon)."]}}